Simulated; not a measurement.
{"formula": "AgNiCl2F3", "space_group": "C2/c", "property": "Bader charges", "method": {"name": "r²SCAN+U (U = 2.4 eV on Ni), with Bader's analysis of the density", "program": "our DFT code", "known_error": "In our tests on over 100 crystals, our DFT code's and VASP's mean charges of an element differed by 0.01 e in the median, and by about 0.3 e at most, in perchlorates, where our DFT code's match a calculation with all the electrons."}, "notes": ["Sites are numbered by element in the order of the structure's list, and are given only where an element's atoms differ by 0.05 e or more.", "A Bader charge is not an oxidation state: in a salt it's usually smaller, and in an alloy it also counts how the atoms share the space.", "Our own script averages the atoms' charges, and gives any maximum of the density on a bond between two like atoms of a non-metal or metalloid to those atoms.", "The remaining notes are on the crystal's structure and ground state.", "In our tests on five chlorides and bromides, the gap in r²SCAN with a U was up to 1.5 eV too narrow. We have tested no fluoride, whose gap may be several eV too narrow.", "r²SCAN+U can choose the wrong magnetic order, or give one to a crystal that really has none."], "values": {"mean_charges_e": {"Ag": 1.2, "Ni": 1.48, "Cl": -0.36, "F": -0.65}, "charges_of_unlike_sites_e": {"F1": -0.73, "F2": -0.62}, "mean_basin_volumes_Å3": {"Ag": 15.1, "Ni": 9.1, "Cl": 25.8, "F": 14.0}}, "structure": {"cell": {"a": 8.414, "b": 7.554, "c": 7.619, "beta": 103.27}, "sites": [["Ag", "4a", 0, 0, 0], ["Ni", "4b", 0, 0.5, 0], ["Cl", "8f", 0.2135, 0.0676, 0.3656], ["F", "4e", 0, 0.4463, 0.25], ["F", "8f", 0.0457, 0.2505, 0.9548]], "relaxed_in": "r²SCAN+U (U = 2.4 eV on Ni)", "starting_structure": "a calculated one, made by putting other elements into a structure from the Materials Project or the Crystallography Open Database and relaxing it with the learned potential PET-OMat"}, "ground_state": {"method": "r²SCAN+U", "program": "our DFT code", "energy_above_hull_meV_per_atom": 153, "magnetic_order": "antiferromagnetic"}, "run_times": {"this_property": ["Our DFT code, r²SCAN+U single point with Bader charges (28 atoms, 96 k-points, spin-polarised): 52 s on 16 vCPUs (AMD EPYC)."]}}